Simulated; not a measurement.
{"title": "Infrared bands before and after a step. Ligand exchange on a hydrogen-ended face, on Si(100)-(2×1), with one H on each dimer atom: RuCp₂ binds at Si–H and loses Cp as CpH", "sort": "ligand exchange on a hydrogen-ended face", "process": "Steps of this sort occur in a precursor's half-cycle of atomic layer deposition. These molecules and this surface are one of many combinations that were calculated for comparison, and need not be a working process.", "equation": "Si–H* + RuCp₂ → Si–Ru(C₅H₅)* + CpH", "notation": "A star marks what is bound to the surface. Cp is cyclopentadienyl.", "surface": "Si(100)-(2×1), with one H on each dimer atom", "molecules": ["RuCp₂, bis(cyclopentadienyl)ruthenium", "CpH, cyclopentadiene"], "series": [{"series": "on several surfaces: RuCp₂ binds at X–H and loses Cp as CpH", "what_changes": "the surface", "here": "Si(100)-(2×1), with one H on each dimer atom"}, {"series": "on Si(100)-(2×1), with one H on each dimer atom: M(C₅H₅)₂ binds at Si–H and loses Cp as CpH", "what_changes": "the central atom M", "here": "Ru"}, {"series": "on Si(100)-(2×1), with one H on each dimer atom: RuL₂ binds at Si–H and loses L as HL", "what_changes": "the ligand L", "here": "Cp"}], "method": {"structures": "The slab was cut from the bulk crystal, with 7 atomic layers and an H-capped back. The lowest 2 layers and their H are held. The cell has r²SCAN+rVV10's own lattice constants. This is the flat monohydride, whereas a wafer that was last cleaned in HF is rougher and richer in H. A learned potential (or in a few steps a rule) proposed the step's product, and r²SCAN+rVV10 in our DFT code relaxed it and the surface before the step. Lower forms may exist. The periodic cell is 10.87 by 10.87 Å at 90°, with about 10 Å of vacuum along z. For this record each method relaxed all but the 32 held atoms again, in that same cell, by our quasi-Newton optimiser on VASP's forces, to 0.015 eV/Å unless a doubt says otherwise.", "dft": "Plane-wave PAW DFT in VASP 6.6.1, with a cutoff of 520 eV, a 2×2 mesh of k-points shifted from Γ by 0.5 and 0.5 of a step, Gaussian smearing of 0.01 eV, a dipole correction, and no spin unless a note says so. A value is r²SCAN+rVV10's unless it names another method.", "vibrations": "Each method's force constants are from central differences of its forces, at ±0.03 Å, or ±0.015 Å for an H on C, N, O, F or another H. Only the atoms whose positions are listed move: the added and the reacting groups, some other groups whose bond to H the step stretches, shortens or turns, and some of the atoms that hold them. The others are held in place, and atoms that a translation of the slab relates share their constants.", "bands": "A band gathers nearby modes with one assignment, and gives their summed intensity and their mean wavenumber, weighted by the intensities of r²SCAN+rVV10's modes. Another method's modes, and those with every moving H replaced by D, are matched by overlap, and left out where that is poor. Modes under 300 cm⁻¹ aren't given, nor the slab's own, nor most that are dark because like groups move out of phase. A band's coupling is the kinetic energy that the held neighbours would have as free masses, as a share of its own. It's stated from 4%, where the band is less sure, and the band is left out from 8%, or from 30% for a ligand's own motion. Some that are given still lie among the slab's own phonons, and would mix with them.", "assignments": "Our code makes the assignments, by each bond's share of the potential energy and the bends' kinetic energies. Shares are rough for bends, and for bonds in a ring or a bridge, so a name with a share under half is unsure too. “On” lists a group's bonded neighbours, and a dash says nothing of a bond's order. Symmetric and antisymmetric compare a bridge's bonds to like atoms, and otherwise the like bonds of the atom that is named first. A skeletal bend changes the directions of the named atom's bonds to heavy atoms. Its share is scaled down above 1100 cm⁻¹, where such motion is mostly recoil. A force constant is the Cartesian one between the bond's two atoms, along the bond, and not a valence one.", "intensities": "An intensity is the usual double-harmonic one, per mole of cells, for only the named directions of the field. The normal one is from the slope of the whole cell's dipole, so it includes the slab's screening, and is that for a field in the vacuum. That slope is found from the forces in fields of ±0.1 V/Å. The in-plane one sums both directions, from PBEsol's Born charges by perturbation theory, with no dipole correction. These are rough on so few k-points, and what their sum misses zero by is taken off the slab's own heavy atoms. ", "anharmonicity": "“With anharmonicity” is an estimate for stretches of H, which takes each bond as a Morse oscillator whose exponent is from DFT's forces at ±0.06 Å, with one exponent for all of a carbon's H. It's rough for hydrogen-bonded groups."}, "known_errors": ["Against 31 measured bands of groups on semiconductors, r²SCAN+rVV10's wavenumbers (with anharmonicity for stretches of H, and otherwise harmonic) are a median 0.6% off, or 12 cm⁻¹, with 12 too high. 30 are within 6%, and the worst is 7% off. Of 23 differences of 20 cm⁻¹ or more between like bands, 23 have the right sign, and their median error is 30%. That passed our marks, which were a median of 2.5%, nine in ten within 6%, four signs in five, and differences to 50%.", "Intensities weren't checked on surfaces. In 21 measured bands of 8 small gases, r²SCAN+rVV10's are a median 18% off, and lie between 0.7 and 1.6 times the measured ones, which are themselves unsure by 10 to 20%.", "On 10 structures, letting one more shell of atoms move moved the bands above 1200 cm⁻¹ by a median of under 0.1% (at most 0.9%), and moved or split the lower ones by a median 0.7% (at most 7.4%). The former's intensities of over 10 km/mol changed by a median of under 1% (at most 87%).", "On 10 structures, a cutoff of 800 eV with finer grids (or on a metal a finer k-mesh and semicore shells) moved the bands above 1200 cm⁻¹ by a median 0.4% (at most 0.9%), and moved or split the lower ones by a median 0.2% (at most 2.1%). The former's intensities of over 10 km/mol changed by a median 3% (at most 25%).", "Wavenumbers are unscaled, and are for this one structure at rest, with its periodic images moving in phase. Overtones, Fermi resonances, line widths, temperature, other conformers and sites, and coupling to groups that are held are all left out."], "before_the_step": {"moving_atoms": "Si₄H₄", "modes_given": "12 of 24", "bands": [{"assignment": "Si–H stretch of SiH on three Si", "at": "Si50 Si51 Si52 Si55", "modes": 4, "harmonic_per_cm": {"r²SCAN+rVV10": 2157, "rev-vdW-DF2": 2082, "PBEsol": 2096}, "range_per_cm": [2154, 2160], "by_field_per_cm": {"normal": 2160, "in_plane": 2155}, "with_anharmonicity_per_cm": 2076, "harmonic_with_D_per_cm": 1552, "bond_Å": {"r²SCAN+rVV10": 1.493, "rev-vdW-DF2": 1.505, "PBEsol": 1.506}, "force_constant_eV_per_Å2": 16.1}, {"assignment": "bend of SiH on three Si", "at": "Si50 Si51 Si52 Si55", "modes": 8, "harmonic_per_cm": {"r²SCAN+rVV10": 617, "rev-vdW-DF2": 590, "PBEsol": 581}, "range_per_cm": [609, 626], "harmonic_with_D_per_cm": 456, "normal_intensity_km_per_mol": {"r²SCAN+rVV10": 0.9, "rev-vdW-DF2": 0.9, "PBEsol": 0.6}}], "agreement": "rev-vdW-DF2's wavenumbers lie a mean 3.9% below r²SCAN+rVV10's. PBEsol's wavenumbers lie a mean 4.3% below r²SCAN+rVV10's.", "positions_Å": "Si50 5.94 7.65 13.69; Si51 13.08 11.38 13.69; Si52 15.80 14.10 13.69; Si55 8.66 10.36 13.69; H74 5.56 8.02 15.09; H75 13.46 11.00 15.09; H76 16.18 13.72 15.09; H79 8.28 10.74 15.09"}, "after_the_step": {"moving_atoms": "RuSi₅C₅H₈", "modes_given": "36 of 57", "bands": [{"assignment": "C–H stretch of CH on two C and Ru", "at": "C92 C93 C94 C95 C96", "modes": 5, "harmonic_per_cm": {"r²SCAN+rVV10": 3226, "rev-vdW-DF2": 3144, "PBEsol": 3148}, "range_per_cm": [3212, 3235], "with_anharmonicity_per_cm": 3100, "harmonic_with_D_per_cm": 2392, "normal_intensity_km_per_mol": {"r²SCAN+rVV10": 0.6, "rev-vdW-DF2": 0.5, "PBEsol": 0.6}, "in_plane_intensity_km_per_mol": {"PBEsol": 65}, "bond_Å": {"r²SCAN+rVV10": 1.08, "rev-vdW-DF2": 1.089, "PBEsol": 1.091}, "force_constant_eV_per_Å2": 34.1}, {"assignment": "Si–H stretch of SiH on three Si", "at": "Si51 Si52", "modes": 2, "harmonic_per_cm": {"r²SCAN+rVV10": 2137, "rev-vdW-DF2": 2062, "PBEsol": 2071}, "range_per_cm": [2132, 2139], "with_anharmonicity_per_cm": 2057, "harmonic_with_D_per_cm": 1537, "bond_Å": {"r²SCAN+rVV10": 1.496, "rev-vdW-DF2": 1.509, "PBEsol": 1.51}, "force_constant_eV_per_Å2": 15.7}, {"assignment": "Si–H stretch of SiH on Ru and three Si", "at": "Si50", "modes": 1, "harmonic_per_cm": {"r²SCAN+rVV10": 2022, "rev-vdW-DF2": 1950, "PBEsol": 1957}, "with_anharmonicity_per_cm": 1935, "harmonic_with_D_per_cm": 1453, "bond_Å": {"r²SCAN+rVV10": 1.513, "rev-vdW-DF2": 1.527, "PBEsol": 1.529}, "force_constant_eV_per_Å2": 13.8}, {"assignment": "bend of CH on two C and Ru", "at": "C92 C93 C94 C95 C96", "share_percent": 47, "mixed_with": "C–C stretch of CH on two C and Ru (35%)", "modes": 2, "harmonic_per_cm": {"r²SCAN+rVV10": 1431, "rev-vdW-DF2": 1392, "PBEsol": 1388}, "range_per_cm": [1429, 1436], "harmonic_with_D_per_cm": 1308, "normal_intensity_km_per_mol": {"r²SCAN+rVV10": 0.1, "rev-vdW-DF2": 0.1, "PBEsol": 0.2}, "in_plane_intensity_km_per_mol": {"PBEsol": 48}}, {"assignment": "C–C stretch of CH on two C and Ru", "at": "C93 C94 C95 C96", "share_percent": 68, "modes": 2, "harmonic_per_cm": {"r²SCAN+rVV10": 1369, "rev-vdW-DF2": 1337, "PBEsol": 1346}, "harmonic_with_D_per_cm": 1339, "normal_intensity_km_per_mol": {"r²SCAN+rVV10": 1.2, "rev-vdW-DF2": 1.5, "PBEsol": 0.9}, "in_plane_intensity_km_per_mol": {"PBEsol": 63}, "bond_Å": {"r²SCAN+rVV10": 1.431, "rev-vdW-DF2": 1.437, "PBEsol": 1.435}, "force_constant_eV_per_Å2": 27.5}, {"assignment": "bend of CH on two C and Ru", "at": "C92 C93 C94 C95 C96", "modes": 1, "harmonic_per_cm": {"r²SCAN+rVV10": 1270, "rev-vdW-DF2": 1233, "PBEsol": 1217}, "harmonic_with_D_per_cm": 997, "normal_intensity_km_per_mol": {"r²SCAN+rVV10": 0.0, "rev-vdW-DF2": 0.0, "PBEsol": 0.0}, "in_plane_intensity_km_per_mol": {"PBEsol": 2.7}}, {"assignment": "C–C stretch of CH on two C and Ru", "at": "C93 C94 C95 C96", "share_percent": 66, "modes": 1, "harmonic_per_cm": {"r²SCAN+rVV10": 1120, "rev-vdW-DF2": 1096, "PBEsol": 1105}, "harmonic_with_D_per_cm": 1063, "normal_intensity_km_per_mol": {"r²SCAN+rVV10": 2.7, "rev-vdW-DF2": 2.9, "PBEsol": 3.6}, "in_plane_intensity_km_per_mol": {"PBEsol": 2.1}, "bond_Å": {"r²SCAN+rVV10": 1.43, "rev-vdW-DF2": 1.436, "PBEsol": 1.435}, "force_constant_eV_per_Å2": 27.6}, {"assignment": "bend of CH on two C and Ru", "at": "C92 C93 C94 C95 C96", "mixed_with": "C–C stretch of CH on two C and Ru (19%)", "modes": 2, "harmonic_per_cm": {"r²SCAN+rVV10": 1067, "rev-vdW-DF2": 1037, "PBEsol": 1031}, "normal_intensity_km_per_mol": {"r²SCAN+rVV10": 0.1, "rev-vdW-DF2": 0.1, "PBEsol": 0.0}, "in_plane_intensity_km_per_mol": {"PBEsol": 12}}, {"assignment": "bend of CH on two C and Ru", "at": "C92 C93 C94 C95 C96", "share_percent": 54, "mixed_with": "C–C stretch of CH on two C and Ru (37%)", "modes": 2, "harmonic_per_cm": {"r²SCAN+rVV10": 1010, "rev-vdW-DF2": 981, "PBEsol": 980}, "range_per_cm": [1006, 1013], "harmonic_with_D_per_cm": 775, "normal_intensity_km_per_mol": {"r²SCAN+rVV10": 2.5, "rev-vdW-DF2": 2.4, "PBEsol": 2.1}, "in_plane_intensity_km_per_mol": {"PBEsol": 21}}, {"assignment": "bend of CH on two C and Ru", "at": "C92 C93 C94 C95 C96", "modes": 2, "harmonic_per_cm": {"r²SCAN+rVV10": 914, "rev-vdW-DF2": 880, "PBEsol": 878}, "range_per_cm": [911, 923], "normal_intensity_km_per_mol": {"r²SCAN+rVV10": 0.1, "rev-vdW-DF2": 0.0, "PBEsol": 0.1}, "in_plane_intensity_km_per_mol": {"PBEsol": 3.8}}, {"assignment": "bend of CH on two C and Ru", "at": "C92 C93 C94 C95 C96", "share_percent": 75, "mixed_with": "skeletal bend at CH on two C and Ru (15%)", "modes": 5, "harmonic_per_cm": {"r²SCAN+rVV10": 830, "rev-vdW-DF2": 801, "PBEsol": 797}, "range_per_cm": [820, 863], "harmonic_with_D_per_cm": 656, "normal_intensity_km_per_mol": {"r²SCAN+rVV10": 15, "rev-vdW-DF2": 14, "PBEsol": 16}, "in_plane_intensity_km_per_mol": {"PBEsol": 41}}, {"assignment": "bend of SiH on Ru and three Si", "at": "Si50", "modes": 1, "harmonic_per_cm": {"r²SCAN+rVV10": 762, "rev-vdW-DF2": 733, "PBEsol": 715}, "harmonic_with_D_per_cm": 549}, {"assignment": "bend of SiH on three Si", "at": "Si51 Si52", "modes": 4, "harmonic_per_cm": {"r²SCAN+rVV10": 629, "rev-vdW-DF2": 604, "PBEsol": 590}, "range_per_cm": [613, 653], "harmonic_with_D_per_cm": 464, "normal_intensity_km_per_mol": {"r²SCAN+rVV10": 0.2, "rev-vdW-DF2": 0.2, "PBEsol": 0.4}}, {"assignment": "bend of SiH on Ru and three Si", "at": "Si50", "modes": 1, "harmonic_per_cm": {"r²SCAN+rVV10": 618, "rev-vdW-DF2": 587, "PBEsol": 548}, "harmonic_with_D_per_cm": 453, "normal_intensity_km_per_mol": {"r²SCAN+rVV10": 0.9, "rev-vdW-DF2": 0.8, "PBEsol": 0.3}}, {"assignment": "skeletal bend at CH on two C and Ru", "at": "C92 C93 C94 C95", "share_percent": 68, "mixed_with": "antisymmetric Ru–C stretch of CH on two C and Ru (22%)", "modes": 2, "harmonic_per_cm": {"r²SCAN+rVV10": 589, "rev-vdW-DF2": 566, "PBEsol": 576}, "range_per_cm": [585, 590], "harmonic_with_D_per_cm": 526, "normal_intensity_km_per_mol": {"r²SCAN+rVV10": 0.9, "rev-vdW-DF2": 0.9, "PBEsol": 1.1}, "in_plane_intensity_km_per_mol": {"PBEsol": 220}}, {"assignment": "Ru–C stretch of CH on two C and Ru", "at": "C92 C96", "share_percent": 64, "modes": 1, "harmonic_per_cm": {"r²SCAN+rVV10": 421, "rev-vdW-DF2": 413, "PBEsol": 432}, "harmonic_with_D_per_cm": 396, "normal_intensity_km_per_mol": {"r²SCAN+rVV10": 0.0, "rev-vdW-DF2": 0.1, "PBEsol": 0.5}, "in_plane_intensity_km_per_mol": {"PBEsol": 16}, "bond_Å": {"r²SCAN+rVV10": 2.167, "rev-vdW-DF2": 2.171, "PBEsol": 2.143}, "force_constant_eV_per_Å2": 6.9}, {"assignment": "antisymmetric Ru–C stretch of CH on two C and Ru", "at": "C93 C95 C96", "share_percent": 67, "mixed_with": "skeletal bend at CH on two C and Ru (16%)", "modes": 1, "harmonic_per_cm": {"r²SCAN+rVV10": 385, "rev-vdW-DF2": 373, "PBEsol": 392}, "harmonic_with_D_per_cm": 364, "normal_intensity_km_per_mol": {"r²SCAN+rVV10": 1.3, "rev-vdW-DF2": 1.4, "PBEsol": 1.5}, "in_plane_intensity_km_per_mol": {"PBEsol": 4.6}, "bond_Å": {"r²SCAN+rVV10": 2.2, "rev-vdW-DF2": 2.205, "PBEsol": 2.176}, "force_constant_eV_per_Å2": 6.2}, {"assignment": "Ru–C stretch of CH on two C and Ru", "at": "C93 C94 C95", "share_percent": 53, "mixed_with": "motion of the slab's own bonds (23%); Ru–Si stretch of Si on Ru and four Si (16%)", "coupling_percent": 10, "modes": 1, "harmonic_per_cm": {"r²SCAN+rVV10": 346, "rev-vdW-DF2": 334, "PBEsol": 346}, "harmonic_with_D_per_cm": 335, "normal_intensity_km_per_mol": {"r²SCAN+rVV10": 1.2, "rev-vdW-DF2": 0.9, "PBEsol": 0.3}, "in_plane_intensity_km_per_mol": {"PBEsol": 7.1}, "bond_Å": {"r²SCAN+rVV10": 2.221, "rev-vdW-DF2": 2.23, "PBEsol": 2.208}, "force_constant_eV_per_Å2": 4.9}], "agreement": "rev-vdW-DF2's wavenumbers lie a mean 3.2% below r²SCAN+rVV10's, and it agrees on the order of 24 of 24 pairs of bands 20 to 200 cm⁻¹ apart. PBEsol's wavenumbers lie a mean 3.0% below r²SCAN+rVV10's, and it agrees on the order of 23 of 24 pairs of bands 20 to 200 cm⁻¹ apart.", "positions_Å": "Si42 6.88 9.52 12.42; Si50 5.91 7.35 14.11; Si51 2.20 0.53 13.68; Si52 4.92 3.25 13.66; Si55 8.71 10.36 13.50; H74 5.25 6.70 15.30; H75 2.59 0.15 15.08; H76 5.29 2.91 15.07; Ru81 7.04 9.29 14.86; C92 5.81 10.82 15.75; C93 7.14 11.04 16.25; C94 7.54 9.88 16.95; C95 6.45 8.95 16.96; C96 5.37 9.54 16.24; H97 5.22 11.51 15.18; H98 7.73 11.93 16.09; H99 8.51 9.72 17.40; H100 6.44 7.97 17.43; H101 4.39 9.11 16.08"}, "difference_spectrum": {"about": "r²SCAN+rVV10's harmonic spectrum of the moving groups alone, after the step less before, for a field along the normal, with Gaussian lines 20 cm⁻¹ wide at half height. These are its largest peaks above 960 cm⁻¹ that come from the bands given, each as the km/mol of one line of the same height. A band that only shifts makes a loss beside a gain, though one of the two can be too low or too weak to be listed. Gases aren't included. Nor are any groups that were held, whose intensities can change by as much or more, as an adsorbate screens or turns them.", "peaks": [{"per_cm": 2160, "mostly": "Si–H stretch of SiH on three Si"}, {"per_cm": 2136, "mostly": "Si–H stretch of SiH on three Si"}, {"per_cm": 2022, "mostly": "Si–H stretch of SiH on Ru and three Si"}, {"per_cm": 1370, "gain": 1.2, "mostly": "C–C stretch of CH on two C and Ru"}, {"per_cm": 1120, "gain": 2.7, "mostly": "C–C stretch of CH on two C and Ru"}, {"per_cm": 1006, "gain": 2.5, "mostly": "bend of CH on two C and Ru"}], "held_groups": "By PBEsol's forces in fields of ±0.1 V/Å, and with each bond as a local mode, the held bonds' stretches' summed normal intensity goes from 55 to 36 km/mol for 4 Si–H."}, "run_times": ["r²SCAN+rVV10 relaxation in VASP, after a rough warm-up in PBEsol, 2 runs (80 to 90 atoms): 353 to 1,523 s each on 32 vCPUs (AMD EPYC).", "r²SCAN+rVV10 force constants and dipole derivatives by finite differences in VASP, after a rough warm-up in PBEsol, 7 runs (80 to 90 atoms): 1,436 to 7,121 s each on 32 vCPUs (AMD EPYC).", "r²SCAN+rVV10 forces in two fields along the normal in VASP, after a rough warm-up in PBEsol, 2 runs (80 to 90 atoms): 317 to 716 s each on 32 vCPUs (AMD EPYC).", "rev-vdW-DF2 relaxation in VASP, after a rough warm-up in PBEsol, 2 runs (80 to 90 atoms): 439 to 833 s each on 16 vCPUs (AMD EPYC, Intel Xeon).", "rev-vdW-DF2 force constants and dipole derivatives by finite differences in VASP, after a rough warm-up in PBEsol, 5 runs (80 to 90 atoms): 1,046 to 9,223 s each on 16 vCPUs (AMD EPYC).", "rev-vdW-DF2 forces in two fields along the normal in VASP, after a rough warm-up in PBEsol, 2 runs (80 to 90 atoms): 703 to 817 s each on 16 vCPUs (AMD EPYC, Intel Xeon).", "PBEsol relaxation in VASP, after a rough warm-up in PBEsol, 2 runs (80 to 90 atoms): 270 to 1,981 s each on 16 vCPUs (AMD EPYC).", "PBEsol force constants and dipole derivatives by finite differences in VASP, after a rough warm-up in PBEsol, 5 runs (80 to 90 atoms): 602 to 7,155 s each on 16 vCPUs (AMD EPYC, Intel Xeon).", "PBEsol Born charges by perturbation theory in VASP, after a rough warm-up in PBEsol, 2 runs (80 to 90 atoms): 960 to 1,192 s each on 16 vCPUs (Intel Xeon).", "PBEsol forces in two fields along the normal in VASP, after a rough warm-up in PBEsol, 2 runs (80 to 90 atoms): 228 to 645 s each on 16 vCPUs (AMD EPYC)."]}